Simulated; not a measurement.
{"formula": "Zr2TiCo3", "space_group": "Imma", "property": "electric field gradients and quadrupole couplings", "method": {"name": "r²SCAN", "program": "dft", "known_error": "In our tests on 74 crystals, none a known magnet or with a U, 83 quadrupole couplings lay typically 10% from the measured ones, but small ones can be far off, and in four salts with nearly degenerate d orbitals Fe's Mössbauer splittings were mostly 1.6 to 3 times too large."}, "notes": ["The gradients are for atoms at rest. Vzz is the tensor's principal value of largest size. A coupling is the size of eQVzz/h, for the isotope's tabulated quadrupole moment Q (Stone, IAEA, INDC(NDS)-0833, 2021). A site's number counts its element's sites in the structure's order.", "The gradients are those of the magnetic state, whose order, uneven filling of the orbitals or slight distortion can give a site a gradient or an asymmetry that the structure's symmetry forbids. Where it makes a site's atoms differ, the largest is given. An NQR line leaves out the hyperfine field of that order, which would split it.", "The remaining notes are on the crystal's structure and ground state.", "r²SCAN puts the magnetic metals Cr, Fe and Co too low in energy beside many of their compounds, so one that has been made can seem unstable, most of all where that element is among its competing phases.", "r²SCAN can give a metal moments that are too large, or that the real one lacks, and can choose the wrong order."], "caution": "Some of these results are doubtful; see the notes after them.", "values": {"sites": {"Zr1": {"Vzz_1e21_V_per_m2": -1.16, "asymmetry": 0.35, "isotope": "91Zr", "quadrupole_coupling_size_MHz": 4.92, "highest_NQR_line_MHz": 1.44}, "Zr2": {"Vzz_1e21_V_per_m2": -0.53, "asymmetry": 0.84, "isotope": "91Zr", "quadrupole_coupling_size_MHz": 2.23, "highest_NQR_line_MHz": 0.607}, "Ti": {"Vzz_1e21_V_per_m2": -0.3, "asymmetry": 0.9, "isotope": "49Ti", "quadrupole_coupling_size_MHz": 1.81, "highest_NQR_line_MHz": 0.354}, "Co1": {"Vzz_1e21_V_per_m2": -0.55, "asymmetry": 0.13, "Vzz_axis": "at 62° to its shortest bond (to Zr)", "isotope": "59Co", "quadrupole_coupling_size_MHz": 5.55, "highest_NQR_line_MHz": 1.19}, "Co2": {"Vzz_1e21_V_per_m2": 0.35, "asymmetry": 0.24, "Vzz_axis": "towards a neighbouring Zr", "isotope": "59Co", "quadrupole_coupling_size_MHz": 3.54, "highest_NQR_line_MHz": 0.755}}}, "structure": {"cell": {"a": 4.421, "b": 6.302, "c": 13.342}, "sites": [["Zr", "4e", 0, 0.25, 0.1661], ["Zr", "4e", 0, 0.25, 0.5038], ["Ti", "4e", 0, 0.25, 0.8299], ["Co", "4a", 0, 0, 0], ["Co", "8h", 0, 0.016, 0.6716]], "relaxed_in": "r²SCAN", "starting_structure": "a calculated one from the Alexandria database"}, "ground_state": {"method": "r²SCAN", "program": "dft", "energy_above_hull_meV_per_atom": 32, "magnetic_order": "ferromagnetic"}, "notes_on_the_results": {"notes": ["At Co2, a coarser mesh of k-points changes the gradient by 6%.", "By Löwdin's projections, Co1's d orbitals hold 7.78 electrons, and dxy + dx²−y² − (dxz + dyz)/2 − dz² is +0.01, with z along the axis of Vzz; Co2's d orbitals hold 7.77 electrons, and dxy + dx²−y² − (dxz + dyz)/2 − dz² is −0.01, with z along the axis of Vzz. These counts move charge from anions to cations, so they compare only between sites with like neighbours, and to about 0.03 electron. A positive imbalance makes Vzz more positive, but uneven p orbitals, which aren't counted, often outweigh it.", "At Zr1, Zr2 and Ti, a coarser mesh of k-points may change the gradient by up to a quarter, or by 0.04 × 10²¹ V/m² where it is small.", "Where the asymmetry is near 1, Vzz's sign and axis say little."]}, "run_times": {"this_property": ["r²SCAN single point with electric field gradients, 2 runs (12 atoms, spin-polarised): 71 s (480 k-points) and 96 s (1,080 k-points) on 16 vCPUs (Intel Xeon).", "r²SCAN single point (12 atoms, 512 k-points, spin-polarised): 49 s on 16 vCPUs (AMD EPYC).", "Together these used 58 vCPU-minutes."]}}